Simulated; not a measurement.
{"formula": "Rb2SrCd2Te4", "space_group": "C2/m", "property": "band gap", "method": {"name": "HSE06, without phonons or spin–orbit coupling, but for the values that name the coupling", "program": "dft", "known_error": "In our tests on 150 semiconductors to which it gave 1 to 4 eV, HSE06 missed the measured gap by 0.3 eV on average, and was up to about 1 eV too narrow in ionic ones."}, "notes": ["HSE06's band edges were sought on its k-mesh, at points where the ground state's bands lie at or near their edges, and where its own levels pointed to a narrower gap. So a place that symmetry doesn't fix is usually taken from those bands, and is only rough.", "The change that spin–orbit coupling makes to the gap is from HSE06 made self-consistent with it.", "In our tests on 16 gaps under 4 eV, HSE06 with the coupling was 0.2 eV narrower than measured on average, and it can be 1 eV narrower in an ionic crystal.", "Coordinates of k are in the reciprocal axes of the conventional cell."], "values": {"band_gap_eV": 2.16, "gap_type": "indirect, but nearly direct", "valence_top_at": "near k = (0, 0.11, 0)", "conduction_bottom_at": "Γ", "least_direct_gap_eV": 2.18, "least_direct_gap_at": "Γ", "band_gap_with_spin_orbit_eV": 1.96, "gap_type_with_spin_orbit": "direct, or nearly so", "least_direct_gap_with_spin_orbit_eV": 1.96}, "structure": {"cell": {"a": 17.48, "b": 4.637, "c": 8.754, "beta": 109.58}, "sites": [["Rb", "4i", 0.1247, 0, 0.5522], ["Sr", "2a", 0, 0, 0], ["Cd", "4i", 0.329, 0, 0.0207], ["Te", "4i", 0.2081, 0, 0.1901], ["Te", "4i", 0.4823, 0, 0.2517]], "relaxed_in": "r²SCAN+rVV10", "starting_structure": "a calculated one from the Alexandria database"}, "ground_state": {"method": "r²SCAN+rVV10", "program": "dft", "energy_above_hull_meV_per_atom": 0, "band_gap_eV": 1.77, "band_gap_with_spin_orbit_eV": 1.59, "magnetic_order": "none"}, "notes_on_the_results": {"notes": ["At their nearest, the two edges' k-points lie 0.15 Å⁻¹ apart."]}, "run_times": {"this_property": ["HSE06 single point with band energies, 2 runs (9 atoms): 18 s (36 k-points, bands at 4 k-points) and 29 s (12 k-points, bands at 1 k-point) on 16 vCPUs.", "HSE06+SOC single point with band energies (9 atoms, 12 k-points, bands at 1 k-point): 44 s on 16 vCPUs (AMD EPYC).", "Together these used 24 vCPU-minutes."]}}